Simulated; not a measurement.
{"series": "Ni(tmeda)Cl* + Al(C2H5)3Cl* → Ni(tmeda)(C2H5)Cl* + Al(C2H5)2Cl* (tmeda is tetramethylethylenediamine, C6H16N2), on the clean faces of conductors", "what_changes": "the face", "about": "These values are gathered from the members' own records, and the series may have further members that aren't given here. A pair of members is compared in the methods that have both. The methods disagree on it if two put it in opposite orders, each by more than any stated margin, and it's otherwise too close to tell if one is within that margin. Signs are counted likewise. A percentage is null where the mean size is within the margin. Agreement between methods doesn't show that they're right.", "quantities": [{"quantity": "the reaction's energy, in eV", "methods_and_checks": ["Plane-wave PAW DFT. rev-vdW-DF2 made the structures and vibrations, from starts that learned potentials proposed, and r²SCAN+rVV10, optB88-vdW and RPBE are single points on those structures. optB88-vdW is close kin to rev-vdW-DF2, so their agreement shows little, and RPBE has no dispersion, so it binds large fragments too weakly. A star marks what is adsorbed. Each fragment is alone in its cell on a clean face, where a film that grows is crowded and rough. Energies are electronic, with no zero-point energy unless they say so. Against 9 binding energies of H, O and small molecules on Ru, Rh and Ir, derived from measurements, the mean absolute error was 0.33 eV (29% of the mean size) in rev-vdW-DF2, 0.49 (43%) in r²SCAN+rVV10, 0.33 (29%) in optB88-vdW and 0.29 (25%) in RPBE. In rev-vdW-DF2, all of them were too strong. RPBE's error is mostly that of NH₃ and two alkanes, which it binds too weakly or not at all. In rev-vdW-DF2, 7 differences between them of over 0.2 eV (0.61 on average) were 25% off, and 100% had the right sign. So rev-vdW-DF2 missed our pass mark (0.2 eV and 25%, with differences under 50% off and 85% right in sign). Trends between faces are barely tested. No measured case had a halogen, a precursor or a large ligand, or was on Mo or a compound. In all 26 whole reactions that were checked against tabulated enthalpies (of metal halides, carbonyls and RuO₄), all four methods put the way from the gaseous precursor to the film too far uphill, by a mean 1.6 to 1.9 eV a molecule (47% to 57% of the mean size). Their spread doesn't show this error, and how it's shared among the steps is unknown."], "members": [{"member": "NiAl(100)", "note": "Ni(tmeda)(C2H5)Cl* has a pose 1.27 eV lower in rev-vdW-DF2 that counts as broken, though its Ni–C distance is only 2.58 Å, so its energy depends on where a bond is taken to end.", "rev-vdW-DF2": 1.7, "r²SCAN+rVV10": 1.78, "optB88-vdW": 1.72, "RPBE": 1.64}, {"member": "NiAl(110)", "rev-vdW-DF2": 0.36, "r²SCAN+rVV10": 0.29, "optB88-vdW": 0.38, "RPBE": 0.02}, {"member": "Ni₂Al₃(10-11)", "note": "Ni(tmeda)(C2H5)Cl* has a pose 0.84 eV lower in rev-vdW-DF2 that counts as broken, though its Ni–C distance is only 2.53 Å, so its energy depends on where a bond is taken to end.", "rev-vdW-DF2": 0.97, "r²SCAN+rVV10": 1.08, "optB88-vdW": 0.95, "RPBE": 0.71}]}, {"quantity": "the barrier, as the rise from the reactants to the highest of them, the top and the products, in eV"}]}